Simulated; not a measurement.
{"material": "ZrCr₂ on α-Ga₂O₃(0001)", "family": "contacts to zinc oxide and gallium oxide", "design": {"semiconductor": "alpha-Ga2O3", "face": "(0001)", "contact": "ZrCr2"}, "name": "ZrCr₂ on α-Ga₂O₃(0001)", "semiconductor": "alpha-Ga2O3", "semiconductor_face": "(0001)", "contact": "ZrCr2", "contact_structure": "relaxed from COD 1524738", "contact_space_group": "Fd-3m", "spin": "none, so any magnetic order is left out", "terminating_element": null, "segregated_element": null, "method": "Periodic cells of alternating semiconductor and contact, each with two interfaces and its own orientation of the contact, which takes the strain. The learned potential PET-MAD chose each cell's endings and arrangement. Our DFT code then relaxed all but the semiconductor's middle in r²SCAN (PAW, 480 eV). A barrier joins r²SCAN's Fermi level to the bulk's HSE06 band edges through the electrostatic potential in that middle, with spin–orbit coupling in the valence edge. It and the interface energy are means of the cell's two interfaces. The interface energy is against the bulk semiconductor and the strained contact, whose strain energy is the learned potential's, at the chemical potentials given, which are in the middle of any range that is left free, and against the pure element for any added atoms. That with no reservoir has each cell at the potentials that favour it least, of those that the two crystals allow. A relaxation has settled once its forces are under 0.12 eV/Å and the next step promises under 0.03 eV, or once they are under 0.35 eV/Å and two steps have gained under 0.03 eV.", "check_against_measurements": {"summary": "This method failed its comparison with measurements on such contacts. Against published electron barriers of 28 contacts on ZnO and β-Ga₂O₃, it was 0.57 eV off (root mean square), and 0.28 eV too low on average. The difference between two contacts was 0.75 eV off, which is worse than the 0.25 eV of predicting none, as it makes barriers vary with the metal far more than measured ones do. Compounds and interface energies are unchecked. That comparison came before the search was made to favour stoichiometric faces, and a rerun of most of its cases was still worse than predicting none. The calculated gaps of ZnO and β-Ga₂O₃ are only 2.50 and 4.19 eV, against a measured 3.35 (as quoted in Allen's thesis, University of Canterbury, 2008) and 4.88 (as quoted by Mock et al., Physical Review B 96, 245205, 2017), so hole barriers are probably too low. So these values are this method's, and aren't known to be a real contact's.", "properties": {}}, "notes": ["every interface is clean and at 0 K; the search lets the outer 3 to 4 Å of each crystal mix, which for a reactive metal can take up most or all of the contact, as that may be only 11 Å thick", "the search is short and can miss the lowest arrangement, and the barriers have no image lowering or band bending", "the k-mesh is shifted to leave out the zone's centre, so states at a band's very edge aren't sampled; a negative barrier means that the Fermi level lies in the band, and its size is rough", "VASP supplied the band edges' small steps from the k-mesh to the true extrema, and the spin–orbit shift", "in choosing the cells, any more or less O than a stoichiometric face has was priced at whichever end of the semiconductor's range of chemical potentials favours it least"], "caution": "Some of these results are doubtful; see the notes after them.", "electron_barrier_eV": 0.21, "hole_barrier_eV": 4.41, "hse06_band_gap_eV": 4.62, "interface_energy_J_per_m2": -4.14, "interface_energy_with_no_reservoir_J_per_m2": -1.25, "values_are": "means over the cells", "cells_without_a_result": 0, "barrier_standard_error_eV": 0.19, "barrier_standard_error_is": "from the 0.27 eV by which such a contact's cells usually scatter", "chemical_potentials_against_the_elements_eV": {"Ga": -2.59, "O": -1.72, "Zr": 0.0, "Cr": 0.0}, "cells": [{"contact_face": "(111)", "contact_strains_percent": [-0.8, -0.8], "area_angstrom2": 43.0, "formula": "Cr26Ga34O60Zr17", "electron_barrier_eV": 0.07, "hole_barrier_eV": 4.56, "interface_energy_J_per_m2": -4.16, "rough_electron_barriers_at_the_semiconductors_upper_and_lower_faces_from_the_field_in_its_middle_eV": [-0.17, 0.31], "depth_of_the_deepest_atom_whose_bonding_differs_from_the_bulks_angstrom": 3.7, "k_mesh": [6, 4, 1], "largest_force_eV_per_angstrom": 0.335, "relaxation_settled": true, "thickest_mixed_layer_angstrom": 2.1, "contact_atoms": 43, "contact_atoms_over_3.6_angstrom_from_the_semiconductors": 19, "structure_from_the_learned_potential": {"lattice_angstrom": [[4.984, 0.0, 0.0], [0.0, 8.633, 0.0], [-0.379, -3.023, 36.889]], "species": ["Cr", "Cr", "Cr", "Cr", "Cr", "Cr", "Zr", "Zr", "Cr", "Cr", "Zr", "Zr", "O", "O", "O", "O", "O", "O", "Ga", "Ga", "Ga", "O", "O", "O", "O", "O", "O", "Ga", "Ga", "Ga", "Ga", "O", "O", "O", "O", "O", "O", "Ga", "Ga", "Ga", "Ga", "O", "O", "O", "O", "O", "O", "Ga", "Ga", "Ga", "Ga", "O", "O", "O", "O", "O", "O", "Ga", "Ga", "Ga", "Ga", "O", "O", "O", "O", "O", "O", "Ga", "Ga", "Ga", "Ga", "O", "O", "O", "O", "O", "O", "Ga", "Ga", "Ga", "Ga", "O", "O", "O", "O", "O", "O", "Ga", "Ga", "Ga", "Ga", "O", "O", "O", "O", "O", "O", "Ga", "Ga", "Zr", "Ga", "O", "O", "O", "O", "Zr", "O", "O", "Zr", "Cr", "Cr", "Zr", "Zr", "Cr", "Cr", "Cr", "Cr", "Cr", "Cr", "Zr", "Zr", "Cr", "Cr", "Zr", "Zr", "Cr", "Cr", "Cr", "Cr", "Cr", "Cr", "Zr", "Zr", "Cr", "Cr", "Zr", "Zr"], "cartesian_positions_angstrom": [[2.462, 8.55, -12.482], [1.239, 6.431, -12.474], [3.677, 6.428, -12.472], [1.205, 2.118, -12.422], [3.732, 2.122, -12.429], [4.966, 4.241, -12.42], [4.953, 8.595, -10.909], [2.48, 4.235, -10.754], [2.468, 1.366, -10.537], [4.951, 5.709, -10.557], [2.45, 7.073, -9.748], [4.983, 2.896, -9.606], [1.392, 5.46, -9.238], [4.402, 7.188, -9.202], [1.494, 0.144, -9.194], [4.034, 4.617, -9.183], [1.95, 2.673, -9.14], [4.02, 1.162, -9.148], [4.956, 8.563, -7.914], [2.471, 1.615, -7.481], [4.942, 5.551, -7.501], [3.367, 0.023, -6.832], [0.762, 7.207, -6.846], [0.749, 1.298, -6.79], [0.928, 4.174, -6.802], [3.248, 5.743, -6.787], [3.388, 2.985, -6.754], [0.007, 2.886, -5.802], [2.482, 7.179, -5.894], [4.992, -0.002, -5.165], [2.502, 4.334, -5.571], [1.756, 8.506, -4.532], [4.227, 1.543, -4.479], [1.541, 2.859, -4.541], [4.195, 4.202, -4.5], [1.724, 5.883, -4.549], [4.01, 7.211, -4.496], [2.492, 1.439, -3.657], [0.0, 5.755, -3.657], [0.0, 2.878, -3.064], [2.492, 7.194, -3.064], [0.757, 4.445, -2.24], [3.249, 2.75, -2.24], [0.979, 1.439, -2.24], [3.249, 0.128, -2.24], [0.757, 7.066, -2.24], [3.471, 5.755, -2.24], [2.492, 4.316, -1.417], [0.0, 0.0, -1.417], [2.492, 1.439, -0.823], [0.0, 5.755, -0.823], [4.228, 1.311, 0.0], [1.736, 3.006, 0.0], [4.005, 4.316, 0.0], [1.736, 5.627, 0.0], [4.228, 7.322, 0.0], [1.513, 8.633, 0.0], [0.0, 2.878, 0.823], [2.492, 7.194, 0.823], [2.492, 4.316, 1.417], [4.984, 8.633, 1.417], [3.249, 5.884, 2.24], [0.757, 4.188, 2.24], [3.471, 2.878, 2.24], [0.757, 1.567, 2.24], [3.249, 8.505, 2.24], [0.979, 7.194, 2.24], [0.0, 5.755, 3.064], [2.492, 1.439, 3.064], [0.0, 2.878, 3.657], [2.492, 7.194, 3.657], [1.731, 2.74, 4.509], [4.234, 4.447, 4.511], [1.513, 5.755, 4.507], [4.228, 7.066, 4.527], [1.732, 0.12, 4.531], [4.007, 1.442, 4.51], [2.492, 4.312, 5.24], [4.976, 8.64, 5.306], [0.011, 5.753, 5.9], [2.489, 1.434, 5.892], [0.947, 4.289, 6.773], [3.248, 5.665, 6.769], [3.291, 2.965, 6.755], [3.472, 0.018, 6.783], [0.804, 7.255, 6.819], [0.785, 1.33, 6.817], [-0.003, 2.868, 7.733], [2.533, 7.218, 7.704], [2.522, 4.298, 7.96], [0.026, 8.609, 8.102], [4.006, 7.265, 8.998], [4.12, 4.168, 9.037], [1.65, 8.404, 9.048], [4.303, 1.473, 9.114], [1.628, 2.895, 9.046], [1.766, 5.516, 9.228], [2.503, 1.299, 9.424], [4.91, 5.798, 9.442], [1.72, 4.063, 10.925], [4.588, 2.354, 11.212], [0.284, 5.474, 11.266], [2.665, 1.859, 11.278], [2.963, 4.531, 12.416], [4.941, 1.253, 12.876], [2.026, 0.767, 13.031], [3.293, 7.626, 13.037], [0.865, 7.567, 13.102], [4.55, 5.823, 13.146], [4.844, 2.694, 14.129], [2.087, 6.927, 14.368], [2.163, 4.137, 14.398], [4.56, 8.467, 14.611], [0.876, 1.986, 16.004], [4.594, 4.141, 16.03], [3.303, 1.982, 15.998], [2.086, 8.458, 16.141], [0.808, 6.226, 16.19], [3.365, 6.237, 16.202], [2.092, 4.09, 17.619], [4.577, 8.473, 17.685], [2.089, 1.253, 18.172], [4.578, 5.563, 18.139], [4.579, 2.684, 18.674], [2.085, 7.008, 18.75], [2.086, 2.674, 20.258], [4.578, 7.009, 20.284], [3.336, 0.533, 20.292], [0.836, 4.837, 20.252], [0.837, 0.533, 20.29], [3.333, 4.834, 20.254], [4.58, 2.679, 21.811], [2.088, 7.001, 21.833], [4.581, 8.445, 22.418], [2.085, 4.113, 22.375], [2.089, 1.236, 22.927], [4.576, 5.566, 22.874]]}, "structure_relaxed_in_r2scan": {"lattice_angstrom": [[4.984, 0.0, 0.0], [0.0, 8.633, 0.0], [-0.358, -3.038, 36.824]], "species": ["Cr", "Cr", "Cr", "Cr", "Cr", "Cr", "Zr", "Zr", "Cr", "Cr", "Zr", "Zr", "O", "O", "O", "O", "O", "O", "Ga", "Ga", "Ga", "O", "O", "O", "O", "O", "O", "Ga", "Ga", "Ga", "Ga", "O", "O", "O", "O", "O", "O", "Ga", "Ga", "Ga", "Ga", "O", "O", "O", "O", "O", "O", "Ga", "Ga", "Ga", "Ga", "O", "O", "O", "O", "O", "O", "Ga", "Ga", "Ga", "Ga", "O", "O", "O", "O", "O", "O", "Ga", "Ga", "Ga", "Ga", "O", "O", "O", "O", "O", "O", "Ga", "Ga", "Ga", "Ga", "O", "O", "O", "O", "O", "O", "Ga", "Ga", "Ga", "Ga", "O", "O", "O", "O", "O", "O", "Ga", "Ga", "Zr", "Ga", "O", "O", "O", "O", "Zr", "O", "O", "Zr", "Cr", "Cr", "Zr", "Zr", "Cr", "Cr", "Cr", "Cr", "Cr", "Cr", "Zr", "Zr", "Cr", "Cr", "Zr", "Zr", "Cr", "Cr", "Cr", "Cr", "Cr", "Cr", "Zr", "Zr", "Cr", "Cr", "Zr", "Zr"], "cartesian_positions_angstrom": [[2.446, 8.552, -12.474], [1.222, 6.441, -12.459], [3.654, 6.448, -12.468], [1.187, 2.125, -12.424], [3.722, 2.134, -12.428], [4.945, 4.255, -12.426], [4.939, 8.604, -10.901], [2.451, 4.243, -10.749], [2.453, 1.387, -10.525], [4.932, 5.718, -10.552], [2.434, 7.061, -9.718], [4.96, 2.924, -9.596], [1.344, 5.464, -9.184], [4.389, 7.205, -9.17], [1.497, 0.152, -9.166], [3.992, 4.637, -9.17], [1.925, 2.682, -9.122], [3.99, 1.19, -9.092], [4.965, 8.58, -7.917], [2.491, 1.61, -7.523], [4.957, 5.566, -7.541], [3.399, 0.029, -6.775], [0.766, 7.232, -6.805], [0.77, 1.302, -6.765], [0.917, 4.207, -6.743], [3.278, 5.743, -6.743], [3.375, 2.968, -6.709], [0.012, 2.882, -5.793], [2.489, 7.182, -5.88], [4.988, -0.005, -5.203], [2.508, 4.334, -5.574], [1.746, 8.504, -4.505], [4.238, 1.535, -4.452], [1.536, 2.867, -4.506], [4.194, 4.196, -4.469], [1.732, 5.886, -4.522], [4.014, 7.218, -4.464], [2.492, 1.439, -3.657], [0.0, 5.755, -3.657], [0.0, 2.878, -3.064], [2.492, 7.194, -3.064], [0.757, 4.445, -2.24], [3.249, 2.75, -2.24], [0.979, 1.439, -2.24], [3.249, 0.128, -2.24], [0.757, 7.066, -2.24], [3.471, 5.755, -2.24], [2.492, 4.316, -1.417], [0.0, 0.0, -1.417], [2.492, 1.439, -0.823], [0.0, 5.755, -0.823], [4.228, 1.311, 0.0], [1.736, 3.006, 0.0], [4.005, 4.316, 0.0], [1.736, 5.627, 0.0], [4.228, 7.322, 0.0], [1.513, 8.633, 0.0], [0.0, 2.878, 0.823], [2.492, 7.194, 0.823], [2.492, 4.316, 1.417], [4.984, 8.633, 1.417], [3.249, 5.884, 2.24], [0.757, 4.188, 2.24], [3.471, 2.878, 2.24], [0.757, 1.567, 2.24], [3.249, 8.505, 2.24], [0.979, 7.194, 2.24], [0.0, 5.755, 3.064], [2.492, 1.439, 3.064], [0.0, 2.878, 3.657], [2.492, 7.194, 3.657], [1.736, 2.745, 4.475], [4.229, 4.45, 4.48], [1.51, 5.75, 4.48], [4.236, 7.067, 4.49], [1.726, 0.125, 4.495], [4.004, 1.437, 4.479], [2.492, 4.311, 5.251], [4.975, 8.639, 5.309], [0.002, 5.759, 5.904], [2.49, 1.43, 5.897], [0.943, 4.288, 6.737], [3.233, 5.671, 6.723], [3.276, 2.991, 6.711], [3.466, -0.007, 6.725], [0.801, 7.276, 6.779], [0.772, 1.348, 6.761], [-0.016, 2.882, 7.74], [2.512, 7.208, 7.74], [2.511, 4.314, 7.959], [0.014, 8.636, 8.079], [4.021, 7.277, 8.961], [4.123, 4.216, 8.978], [1.655, 8.477, 9.0], [4.262, 1.502, 8.984], [1.624, 2.946, 9.041], [1.77, 5.616, 9.135], [2.505, 1.357, 9.465], [4.923, 5.82, 9.445], [1.728, 4.097, 10.976], [4.579, 2.468, 11.397], [0.318, 5.51, 11.245], [2.67, 1.895, 11.308], [3.055, 4.433, 12.462], [4.944, 1.269, 12.92], [2.038, 0.758, 13.09], [3.292, 7.67, 13.017], [0.867, 7.548, 13.095], [4.595, 5.747, 13.217], [4.821, 2.654, 14.214], [2.112, 6.873, 14.323], [2.166, 4.118, 14.42], [4.566, 8.396, 14.627], [0.851, 1.964, 16.022], [4.585, 4.144, 16.09], [3.292, 1.954, 16.044], [2.087, 8.452, 16.174], [0.833, 6.225, 16.172], [3.373, 6.226, 16.168], [2.09, 4.092, 17.63], [4.578, 8.443, 17.689], [2.093, 1.224, 18.174], [4.585, 5.541, 18.19], [4.579, 2.669, 18.678], [2.088, 6.99, 18.726], [2.089, 2.67, 20.247], [4.583, 6.999, 20.258], [3.342, 0.523, 20.264], [0.846, 4.825, 20.241], [0.844, 0.525, 20.258], [3.336, 4.827, 20.238], [4.584, 2.673, 21.788], [2.092, 6.997, 21.799], [4.586, 8.438, 22.337], [2.089, 4.111, 22.301], [2.094, 1.233, 22.874], [4.581, 5.558, 22.832]]}}, {"contact_face": "(111)", "contact_strains_percent": [-0.8, -0.8], "area_angstrom2": 43.0, "formula": "Cr26Ga34O60Zr16", "electron_barrier_eV": 0.35, "hole_barrier_eV": 4.27, "interface_energy_J_per_m2": -4.11, "depth_of_the_deepest_atom_whose_bonding_differs_from_the_bulks_angstrom": 3.7, "k_mesh": [6, 4, 1], "largest_force_eV_per_angstrom": 0.1, "relaxation_settled": true, "thickest_mixed_layer_angstrom": 0.0, "contact_atoms": 42, "contact_atoms_over_3.6_angstrom_from_the_semiconductors": 18, "structure_from_the_learned_potential": {"lattice_angstrom": [[4.984, 0.0, 0.0], [0.0, 8.633, 0.0], [-1.961, -1.287, 35.52]], "species": ["Cr", "Cr", "Cr", "Cr", "Cr", "Cr", "Zr", "Zr", "Cr", "Cr", "Zr", "Zr", "O", "O", "O", "O", "O", "O", "Ga", "Ga", "Ga", "O", "O", "O", "O", "O", "O", "Ga", "Ga", "Ga", "Ga", "O", "O", "O", "O", "O", "O", "Ga", "Ga", "Ga", "Ga", "O", "O", "O", "O", "O", "O", "Ga", "Ga", "Ga", "Ga", "O", "O", "O", "O", "O", "O", "Ga", "Ga", "Ga", "Ga", "O", "O", "O", "O", "O", "O", "Ga", "Ga", "Ga", "Ga", "O", "O", "O", "O", "O", "O", "Ga", "Ga", "Ga", "Ga", "O", "O", "O", "O", "O", "O", "Ga", "Ga", "Ga", "Ga", "O", "O", "O", "O", "O", "O", "Ga", "Ga", "Ga", "O", "O", "O", "O", "O", "O", "Zr", "Zr", "Cr", "Cr", "Zr", "Zr", "Cr", "Cr", "Cr", "Cr", "Cr", "Cr", "Zr", "Zr", "Cr", "Cr", "Zr", "Zr", "Cr", "Cr", "Cr", "Cr", "Cr", "Cr", "Zr", "Zr", "Cr", "Cr", "Zr", "Zr"], "cartesian_positions_angstrom": [[0.952, 3.516, -12.492], [3.508, 3.513, -12.492], [2.234, 5.716, -12.452], [4.696, 1.384, -12.467], [3.415, 7.811, -12.446], [0.956, 7.824, -12.421], [2.222, 1.411, -10.954], [4.771, 5.637, -10.78], [2.302, 4.29, -10.639], [4.65, 8.418, -10.511], [4.788, 2.479, -9.566], [2.246, 7.406, -9.5], [1.034, 0.448, -9.367], [1.75, 2.929, -9.216], [3.923, 4.317, -9.202], [3.432, 0.938, -9.177], [4.213, 6.916, -9.108], [1.438, 5.55, -9.099], [2.417, 4.272, -7.938], [4.944, 5.924, -7.536], [2.481, 1.276, -7.418], [3.288, 2.906, -6.885], [0.926, 7.322, -6.853], [0.736, 1.446, -6.848], [3.245, 5.582, -6.759], [0.882, 4.357, -6.786], [3.419, 8.494, -6.749], [0.005, 2.879, -5.88], [2.489, 7.18, -5.808], [4.992, 0.007, -5.565], [2.504, 4.334, -5.19], [1.694, 8.525, -4.522], [4.224, 1.567, -4.56], [1.534, 2.892, -4.517], [4.246, 4.183, -4.52], [1.733, 5.873, -4.482], [4.038, 7.17, -4.547], [2.492, 1.439, -3.657], [0.0, 5.755, -3.657], [0.0, 2.878, -3.064], [2.492, 7.194, -3.064], [0.757, 4.445, -2.24], [3.249, 2.75, -2.24], [0.979, 1.439, -2.24], [3.249, 0.128, -2.24], [0.757, 7.066, -2.24], [3.471, 5.755, -2.24], [2.492, 4.316, -1.417], [0.0, 0.0, -1.417], [2.492, 1.439, -0.823], [0.0, 5.755, -0.823], [4.228, 1.311, 0.0], [1.736, 3.006, 0.0], [4.005, 4.316, 0.0], [1.736, 5.627, 0.0], [4.228, 7.322, 0.0], [1.513, 8.633, 0.0], [0.0, 2.878, 0.823], [2.492, 7.194, 0.823], [2.492, 4.316, 1.417], [4.984, 8.633, 1.417], [3.249, 5.884, 2.24], [0.757, 4.188, 2.24], [3.471, 2.878, 2.24], [0.757, 1.567, 2.24], [3.249, 8.505, 2.24], [0.979, 7.194, 2.24], [0.0, 5.755, 3.064], [2.492, 1.439, 3.064], [0.0, 2.878, 3.657], [2.492, 7.194, 3.657], [1.725, 2.739, 4.517], [4.23, 4.446, 4.492], [1.524, 5.758, 4.518], [4.224, 7.074, 4.525], [1.745, 0.125, 4.533], [3.999, 1.451, 4.519], [2.498, 4.291, 5.278], [4.985, 8.66, 5.283], [0.018, 5.722, 5.869], [2.473, 1.478, 5.938], [3.268, 5.625, 6.71], [3.298, 2.998, 6.772], [3.43, 8.641, 6.794], [0.723, 7.333, 6.762], [0.956, 4.332, 6.782], [0.75, 1.328, 6.828], [2.474, 7.158, 7.362], [4.98, 2.888, 7.832], [2.502, 4.352, 8.046], [-0.009, 0.008, 8.126], [4.074, 4.215, 9.073], [1.573, 3.052, 9.003], [1.741, 5.966, 8.977], [4.247, 1.444, 9.116], [4.11, 7.175, 9.048], [1.63, 8.674, 9.236], [0.044, 5.608, 9.778], [2.511, 1.65, 9.692], [2.562, 7.267, 10.162], [0.748, 4.623, 11.352], [3.521, 5.991, 11.35], [1.519, 1.993, 11.44], [1.057, 7.201, 11.452], [3.218, 8.621, 11.456], [3.91, 2.481, 11.591], [2.704, 4.149, 11.787], [0.198, 0.418, 11.708], [0.3, 3.111, 12.757], [2.659, 7.254, 12.878], [0.186, 5.902, 13.026], [2.757, 1.478, 13.184], [4.0, 3.702, 14.666], [1.538, 3.71, 14.68], [0.266, 1.493, 14.707], [4.005, 8.003, 14.739], [2.718, 5.813, 14.699], [1.457, 8.009, 14.736], [0.244, 5.838, 16.237], [2.759, 1.521, 16.27], [0.258, 0.079, 16.79], [2.741, 4.395, 16.723], [2.742, 7.266, 17.339], [0.258, 2.966, 17.313], [1.495, 0.799, 18.88], [3.988, 5.115, 18.883], [3.99, 0.802, 18.884], [1.499, 5.116, 18.884], [0.249, 7.249, 18.894], [2.747, 2.984, 18.875], [2.74, 7.268, 20.444], [0.256, 2.969, 20.424], [2.741, 1.52, 20.97], [0.257, 5.838, 21.037], [0.24, 0.082, 21.489], [2.753, 4.396, 21.526]]}, "structure_relaxed_in_r2scan": {"lattice_angstrom": [[4.984, 0.0, 0.0], [0.0, 8.633, 0.0], [-2.084, -1.31, 35.379]], "species": ["Cr", "Cr", "Cr", "Cr", "Cr", "Cr", "Zr", "Zr", "Cr", "Cr", "Zr", "Zr", "O", "O", "O", "O", "O", "O", "Ga", "Ga", "Ga", "O", "O", "O", "O", "O", "O", "Ga", "Ga", "Ga", "Ga", "O", "O", "O", "O", "O", "O", "Ga", "Ga", "Ga", "Ga", "O", "O", "O", "O", "O", "O", "Ga", "Ga", "Ga", "Ga", "O", "O", "O", "O", "O", "O", "Ga", "Ga", "Ga", "Ga", "O", "O", "O", "O", "O", "O", "Ga", "Ga", "Ga", "Ga", "O", "O", "O", "O", "O", "O", "Ga", "Ga", "Ga", "Ga", "O", "O", "O", "O", "O", "O", "Ga", "Ga", "Ga", "Ga", "O", "O", "O", "O", "O", "O", "Ga", "Ga", "Ga", "O", "O", "O", "O", "O", "O", "Zr", "Zr", "Cr", "Cr", "Zr", "Zr", "Cr", "Cr", "Cr", "Cr", "Cr", "Cr", "Zr", "Zr", "Cr", "Cr", "Zr", "Zr", "Cr", "Cr", "Cr", "Cr", "Cr", "Cr", "Zr", "Zr", "Cr", "Cr", "Zr", "Zr"], "cartesian_positions_angstrom": [[1.01, 3.524, -12.466], [3.563, 3.532, -12.465], [2.296, 5.752, -12.457], [4.779, 1.381, -12.457], [3.507, 7.835, -12.416], [1.048, 7.837, -12.423], [2.298, 1.41, -10.921], [4.822, 5.677, -10.78], [2.359, 4.283, -10.602], [4.73, 8.486, -10.463], [4.845, 2.582, -9.669], [2.312, 7.356, -9.579], [1.199, 0.407, -9.298], [1.789, 2.941, -9.17], [3.932, 4.365, -9.184], [3.582, 1.055, -9.15], [4.265, 6.96, -9.102], [1.442, 5.551, -9.068], [2.435, 4.286, -7.923], [4.963, 5.939, -7.554], [2.476, 1.292, -7.5], [3.252, 2.935, -6.797], [0.883, 7.307, -6.749], [0.768, 1.438, -6.779], [3.257, 5.609, -6.753], [0.898, 4.368, -6.752], [3.392, 8.542, -6.71], [0.003, 2.881, -5.879], [2.493, 7.192, -5.801], [4.994, 0.02, -5.576], [2.499, 4.319, -5.212], [1.692, 8.516, -4.474], [4.224, 1.576, -4.526], [1.525, 2.905, -4.466], [4.236, 4.185, -4.497], [1.745, 5.86, -4.453], [4.028, 7.182, -4.509], [2.492, 1.439, -3.657], [0.0, 5.755, -3.657], [0.0, 2.878, -3.064], [2.492, 7.194, -3.064], [0.757, 4.445, -2.24], [3.249, 2.75, -2.24], [0.979, 1.439, -2.24], [3.249, 0.128, -2.24], [0.757, 7.066, -2.24], [3.471, 5.755, -2.24], [2.492, 4.316, -1.417], [0.0, 0.0, -1.417], [2.492, 1.439, -0.823], [0.0, 5.755, -0.823], [4.228, 1.311, 0.0], [1.736, 3.006, 0.0], [4.005, 4.316, 0.0], [1.736, 5.627, 0.0], [4.228, 7.322, 0.0], [1.513, 8.633, 0.0], [0.0, 2.878, 0.823], [2.492, 7.194, 0.823], [2.492, 4.316, 1.417], [4.984, 8.633, 1.417], [3.249, 5.884, 2.24], [0.757, 4.188, 2.24], [3.471, 2.878, 2.24], [0.757, 1.567, 2.24], [3.249, 8.505, 2.24], [0.979, 7.194, 2.24], [0.0, 5.755, 3.064], [2.492, 1.439, 3.064], [0.0, 2.878, 3.657], [2.492, 7.194, 3.657], [1.734, 2.74, 4.481], [4.225, 4.449, 4.466], [1.518, 5.752, 4.486], [4.234, 7.072, 4.484], [1.741, 0.128, 4.493], [3.998, 1.446, 4.478], [2.494, 4.293, 5.288], [4.986, 8.659, 5.288], [0.012, 5.721, 5.885], [2.485, 1.477, 5.938], [3.246, 5.651, 6.685], [3.312, 3.014, 6.708], [3.466, 8.623, 6.705], [0.744, 7.319, 6.728], [0.965, 4.314, 6.749], [0.754, 1.318, 6.768], [2.488, 7.198, 7.419], [4.989, 2.862, 7.842], [2.504, 4.329, 8.036], [0.009, -0.004, 8.113], [4.116, 4.22, 8.98], [1.613, 2.982, 8.964], [1.737, 5.904, 8.982], [4.226, 1.441, 9.013], [4.095, 7.15, 8.992], [1.74, 8.591, 9.038], [0.029, 5.589, 9.787], [2.526, 1.598, 9.765], [2.548, 7.236, 10.144], [0.693, 4.55, 11.334], [3.528, 5.976, 11.306], [1.354, 1.811, 11.39], [1.046, 7.133, 11.408], [3.177, 8.586, 11.396], [3.729, 2.496, 11.5], [2.643, 4.181, 11.812], [0.128, 0.27, 11.905], [0.216, 3.019, 12.682], [2.612, 7.229, 12.828], [0.141, 5.834, 13.015], [2.664, 1.476, 13.141], [3.913, 3.674, 14.646], [1.454, 3.679, 14.642], [0.182, 1.499, 14.68], [3.947, 7.988, 14.691], [2.664, 5.762, 14.686], [1.395, 7.984, 14.695], [0.184, 5.816, 16.194], [2.684, 1.507, 16.222], [0.189, 0.065, 16.751], [2.681, 4.384, 16.732], [2.681, 7.254, 17.267], [0.191, 2.948, 17.252], [1.439, 0.786, 18.803], [3.93, 5.101, 18.803], [3.931, 0.786, 18.802], [1.438, 5.102, 18.803], [0.193, 7.248, 18.807], [2.684, 2.955, 18.798], [2.685, 7.256, 20.353], [0.195, 2.95, 20.34], [2.687, 1.505, 20.855], [0.195, 5.819, 20.874], [0.191, 0.064, 21.381], [2.692, 4.386, 21.413]]}}], "notes_on_the_results": {"notes": ["in cell 1 one or more of the contact's atoms have at least four O neighbours, as in their oxide, which the mixed layer's thickness can miss; the barrier is that of this reacted interface", "in cells 1 and 2 the two interfaces together hold much more O than the semiconductor's formula gives, as the search could add and remove atoms; a real contact with less O to draw on could have another barrier", "at electron barriers under 0.27 eV the Fermi level is inside r²SCAN's own conduction band, whose electrons may hold the barrier up", "in 1 of its 2 cells the two crystals have mixed, so the interface isn't abrupt: the barrier there is that of the mixed layer found, and not of the contact's own crystal and face, and the interface energy includes the heat of that reaction, as far as this thin cell and short search let it go", "the search could add or remove atoms at the chemical potentials given, as if from a reservoir, and the interface energy includes what that gained; had the two crystals been their only source, with pure elements left over, the same cells would give −1.25 J/m², or less if those elements reacted in turn"]}, "run_times": ["structure search with the learned potential PET-MAD, 2 runs (136 to 137 atoms): 513 to 750 s each on 16 vCPUs (Intel Xeon).", "r²SCAN relaxation in our DFT code, 2 runs (136 to 137 atoms): 343 to 408 s each on 16 vCPUs (AMD EPYC, Intel Xeon).", "r²SCAN single point in our DFT code (137 atoms): 1,021 s on 16 vCPUs (Intel Xeon).", "r²SCAN single point in our DFT code (136 atoms): 198 s on 16 vCPUs (AMD EPYC)."]}